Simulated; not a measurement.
{"series": "On LaCl₃(10-10), one La atom takes one CF₃COO after another", "what_changes": "their number", "about": "These values are gathered from the members' own records, and the series may have further members that aren't given here. A pair of members is compared in the methods that have both. The methods disagree on it if two put it in opposite orders, each by more than any stated margin, and it's otherwise too close to tell if one is within that margin. Signs are counted likewise. A percentage is null where the mean size is within the margin. Agreement between methods doesn't show that they're right.", "quantities": [{"quantity": "the energy to take up the last ligand from its acid, in eV", "methods_and_checks": ["A model of a step in thermal atomic layer etching. Materials and reagents are varied systematically, so this pair needn't be a known or workable etch. Each value is the energy of its equation's right side less the left, so a large positive one is a very unfavourable step. What isn't in square brackets is a gas. Each gas is the one written molecule, though some would condense or form dimers, as those of Al and Ga do strongly. Plane-wave PAW DFT, with no zero-point terms. Learned potentials proposed the structures, r²SCAN+rVV10 converged them, and any other method is a single point on those. RPBE has no dispersion term, so can put a state that dispersion binds, as it does a large adsorbed molecule, far too high. This sort missed our check against the temperatures at which chlorosilanes and TiCl₄ begin to etch fluoride powders, which tests only an order. Over 17 cases, the energy of an atom's whole removal from one flat face in r²SCAN+rVV10 put 28 of 38 like pairs (74%) in the measured order, where the mark was 75% and chance gives 50%. Those cases rest on seven slabs, and no other ligand or sort of surface was tested. With two or more ligands on the atom, one search alone can miss a far lower form. "], "members": [{"member": "1", "note": "[surface] + CF₃COOH → [La with 1 CF₃COO] + HCl.", "r²SCAN+rVV10": -0.38, "HSE06-D3(BJ)": -0.34, "rev-vdW-DF2": -0.36, "RPBE": -0.15, "ωB97M-V": -0.39}, {"member": "2", "note": "[La with 1 CF₃COO] + CF₃COOH → [La with 2 CF₃COO] + HCl.", "r²SCAN+rVV10": -0.23, "HSE06-D3(BJ)": -0.02, "rev-vdW-DF2": -0.15, "RPBE": 0.33, "ωB97M-V": -0.25}, {"member": "3", "note": "[La with 2 CF₃COO] + CF₃COOH → [La with 3 CF₃COO] + HCl.", "r²SCAN+rVV10": -0.18, "HSE06-D3(BJ)": 0.03, "rev-vdW-DF2": -0.09, "RPBE": 0.52, "ωB97M-V": -0.2}], "agreement": {"margin": 0.03, "all methods but RPBE": {"on_each_member's_sign": {"agree": 1, "disagree": 0, "too_close_to_tell": 2}, "on_each_pair's_order": {"agree": 3, "disagree": 0}}, "all methods": {"on_each_member's_sign": {"agree": 1, "disagree": 2}, "on_each_pair's_order": {"agree": 3, "disagree": 0}}, "HSE06-D3(BJ) against r²SCAN+rVV10": {"on_each_member's_sign": {"agree": 1, "disagree": 0, "too_close_to_tell": 2}, "on_each_pair's_order": {"agree": 3, "disagree": 0}, "mean_difference": 0.153, "mean_absolute_difference_as_percent_of_the_mean_size": 58.2, "mean_absolute_difference_in_changes_between_members_as_percent_of_their_mean_size": 85.0}, "rev-vdW-DF2 against r²SCAN+rVV10": {"on_each_member's_sign": {"agree": 3, "disagree": 0}, "on_each_pair's_order": {"agree": 3, "disagree": 0}, "mean_difference": 0.0633, "mean_absolute_difference_as_percent_of_the_mean_size": 24.1, "mean_absolute_difference_in_changes_between_members_as_percent_of_their_mean_size": 35.0}, "ωB97M-V against r²SCAN+rVV10": {"on_each_member's_sign": {"agree": 3, "disagree": 0}, "on_each_pair's_order": {"agree": 3, "disagree": 0}, "mean_difference": -0.0167, "mean_absolute_difference_as_percent_of_the_mean_size": 6.3, "mean_absolute_difference_in_changes_between_members_as_percent_of_their_mean_size": 5.0}, "RPBE against r²SCAN+rVV10": {"on_each_member's_sign": {"agree": 1, "disagree": 2}, "on_each_pair's_order": {"agree": 3, "disagree": 0}, "mean_difference": 0.497, "mean_absolute_difference_as_percent_of_the_mean_size": 188.6, "mean_absolute_difference_in_changes_between_members_as_percent_of_their_mean_size": 235.0}}}, {"quantity": "the energy for the atom to leave with its ligands, in eV", "methods_and_checks": ["A model of a step in thermal atomic layer etching. Materials and reagents are varied systematically, so this pair needn't be a known or workable etch. Each value is the energy of its equation's right side less the left, so a large positive one is a very unfavourable step. What isn't in square brackets is a gas. Each gas is the one written molecule, though some would condense or form dimers, as those of Al and Ga do strongly. Plane-wave PAW DFT, with no zero-point terms. Learned potentials proposed the structures, r²SCAN+rVV10 converged them, and any other method is a single point on those. RPBE has no dispersion term, so can put a state that dispersion binds, as it does a large adsorbed molecule, far too high. This sort missed our check against the temperatures at which chlorosilanes and TiCl₄ begin to etch fluoride powders, which tests only an order. Over 17 cases, the energy of an atom's whole removal from one flat face in r²SCAN+rVV10 put 28 of 38 like pairs (74%) in the measured order, where the mark was 75% and chance gives 50%. Those cases rest on seven slabs, and no other ligand or sort of surface was tested. With two or more ligands on the atom, one search alone can miss a far lower form. "], "members": [{"member": "1", "note": "[La with 1 CF₃COO] → [vacancy] + LaCl₂(CF₃COO).", "r²SCAN+rVV10": 5.06, "HSE06-D3(BJ)": 5.22, "rev-vdW-DF2": 4.6, "RPBE": 2.21, "ωB97M-V": 5.53}, {"member": "2", "note": "[La with 2 CF₃COO] → [vacancy] + LaCl(CF₃COO)₂.", "r²SCAN+rVV10": 5.11, "HSE06-D3(BJ)": 5.11, "rev-vdW-DF2": 4.57, "RPBE": 1.82, "ωB97M-V": 5.57}, {"member": "3", "note": "[La with 3 CF₃COO] → [vacancy] + La(CF₃COO)₃.", "r²SCAN+rVV10": 5.2, "HSE06-D3(BJ)": 5.04, "rev-vdW-DF2": 4.56, "RPBE": 1.32, "ωB97M-V": 5.65}], "agreement": {"margin": 0.03, "all methods but RPBE": {"on_each_member's_sign": {"agree": 3, "disagree": 0}, "on_each_pair's_order": {"agree": 0, "disagree": 3}}, "all methods": {"on_each_member's_sign": {"agree": 3, "disagree": 0}, "on_each_pair's_order": {"agree": 0, "disagree": 3}}, "HSE06-D3(BJ) against r²SCAN+rVV10": {"on_each_member's_sign": {"agree": 3, "disagree": 0}, "on_each_pair's_order": {"agree": 0, "disagree": 3}, "mean_difference": 0.0, "mean_absolute_difference_as_percent_of_the_mean_size": 2.1, "mean_absolute_difference_in_changes_between_members_as_percent_of_their_mean_size": 228.6}, "rev-vdW-DF2 against r²SCAN+rVV10": {"on_each_member's_sign": {"agree": 3, "disagree": 0}, "on_each_pair's_order": {"agree": 0, "disagree": 1, "too_close_to_tell": 2}, "mean_difference": -0.547, "mean_absolute_difference_as_percent_of_the_mean_size": 10.7, "mean_absolute_difference_in_changes_between_members_as_percent_of_their_mean_size": 128.6}, "ωB97M-V against r²SCAN+rVV10": {"on_each_member's_sign": {"agree": 3, "disagree": 0}, "on_each_pair's_order": {"agree": 3, "disagree": 0}, "mean_difference": 0.46, "mean_absolute_difference_as_percent_of_the_mean_size": 9.0, "mean_absolute_difference_in_changes_between_members_as_percent_of_their_mean_size": 14.3}, "RPBE against r²SCAN+rVV10": {"on_each_member's_sign": {"agree": 3, "disagree": 0}, "on_each_pair's_order": {"agree": 0, "disagree": 3}, "mean_difference": -3.34, "mean_absolute_difference_as_percent_of_the_mean_size": 65.2, "mean_absolute_difference_in_changes_between_members_as_percent_of_their_mean_size": 735.7}}}, {"quantity": "the energy of the whole removal from this site, in eV", "methods_and_checks": ["A model of a step in thermal atomic layer etching. Materials and reagents are varied systematically, so this pair needn't be a known or workable etch. Each value is the energy of its equation's right side less the left, so a large positive one is a very unfavourable step. What isn't in square brackets is a gas. Each gas is the one written molecule, though some would condense or form dimers, as those of Al and Ga do strongly. Plane-wave PAW DFT, with no zero-point terms. Learned potentials proposed the structures, r²SCAN+rVV10 converged them, and any other method is a single point on those. RPBE has no dispersion term, so can put a state that dispersion binds, as it does a large adsorbed molecule, far too high. This sort missed our check against the temperatures at which chlorosilanes and TiCl₄ begin to etch fluoride powders, which tests only an order. Over 17 cases, the energy of an atom's whole removal from one flat face in r²SCAN+rVV10 put 28 of 38 like pairs (74%) in the measured order, where the mark was 75% and chance gives 50%. Those cases rest on seven slabs, and no other ligand or sort of surface was tested. With two or more ligands on the atom, one search alone can miss a far lower form. "], "members": [{"member": "1", "note": "[surface] + CF₃COOH → [vacancy] + LaCl₂(CF₃COO) + HCl.", "r²SCAN+rVV10": 4.68, "HSE06-D3(BJ)": 4.88, "rev-vdW-DF2": 4.24, "RPBE": 2.06, "ωB97M-V": 5.14}, {"member": "2", "note": "[surface] + 2 CF₃COOH → [vacancy] + LaCl(CF₃COO)₂ + 2 HCl.", "r²SCAN+rVV10": 4.5, "HSE06-D3(BJ)": 4.75, "rev-vdW-DF2": 4.06, "RPBE": 1.99, "ωB97M-V": 4.94}, {"member": "3", "note": "[surface] + 3 CF₃COOH → [vacancy] + La(CF₃COO)₃ + 3 HCl.", "r²SCAN+rVV10": 4.41, "HSE06-D3(BJ)": 4.71, "rev-vdW-DF2": 3.96, "RPBE": 2.02, "ωB97M-V": 4.82}], "agreement": {"margin": 0.03, "all methods but RPBE": {"on_each_member's_sign": {"agree": 3, "disagree": 0}, "on_each_pair's_order": {"agree": 3, "disagree": 0}}, "all methods": {"on_each_member's_sign": {"agree": 3, "disagree": 0}, "on_each_pair's_order": {"agree": 2, "disagree": 0, "too_close_to_tell": 1}}, "HSE06-D3(BJ) against r²SCAN+rVV10": {"on_each_member's_sign": {"agree": 3, "disagree": 0}, "on_each_pair's_order": {"agree": 3, "disagree": 0}, "mean_difference": 0.25, "mean_absolute_difference_as_percent_of_the_mean_size": 5.5, "mean_absolute_difference_in_changes_between_members_as_percent_of_their_mean_size": 37.0}, "rev-vdW-DF2 against r²SCAN+rVV10": {"on_each_member's_sign": {"agree": 3, "disagree": 0}, "on_each_pair's_order": {"agree": 3, "disagree": 0}, "mean_difference": -0.443, "mean_absolute_difference_as_percent_of_the_mean_size": 9.8, "mean_absolute_difference_in_changes_between_members_as_percent_of_their_mean_size": 3.7}, "ωB97M-V against r²SCAN+rVV10": {"on_each_member's_sign": {"agree": 3, "disagree": 0}, "on_each_pair's_order": {"agree": 3, "disagree": 0}, "mean_difference": 0.437, "mean_absolute_difference_as_percent_of_the_mean_size": 9.6, "mean_absolute_difference_in_changes_between_members_as_percent_of_their_mean_size": 18.5}, "RPBE against r²SCAN+rVV10": {"on_each_member's_sign": {"agree": 3, "disagree": 0}, "on_each_pair's_order": {"agree": 2, "disagree": 0, "too_close_to_tell": 1}, "mean_difference": -2.51, "mean_absolute_difference_as_percent_of_the_mean_size": 55.3, "mean_absolute_difference_in_changes_between_members_as_percent_of_their_mean_size": 85.2}}}, {"quantity": "the energy of the whole removal from the bulk crystal, in eV", "methods_and_checks": ["A model of a step in thermal atomic layer etching. Materials and reagents are varied systematically, so this pair needn't be a known or workable etch. Each value is the energy of its equation's right side less the left, so a large positive one is a very unfavourable step. What isn't in square brackets is a gas. Each gas is the one written molecule, though some would condense or form dimers, as those of Al and Ga do strongly. Plane-wave PAW DFT, with no zero-point terms. Learned potentials proposed the structures, r²SCAN+rVV10 converged them, and any other method is a single point on those. RPBE has no dispersion term, so can put a state that dispersion binds, as it does a large adsorbed molecule, far too high. This sort missed our check against the temperatures at which chlorosilanes and TiCl₄ begin to etch fluoride powders, which tests only an order. Over 17 cases, the energy of an atom's whole removal from one flat face in r²SCAN+rVV10 put 28 of 38 like pairs (74%) in the measured order, where the mark was 75% and chance gives 50%. Those cases rest on seven slabs, and no other ligand or sort of surface was tested. With two or more ligands on the atom, one search alone can miss a far lower form. "], "members": [{"member": "1", "note": "[La's share of the crystal] + CF₃COOH → LaCl₂(CF₃COO) + HCl.", "r²SCAN+rVV10": 3.24, "HSE06-D3(BJ)": 3.43, "rev-vdW-DF2": 2.92, "RPBE": 1.34, "ωB97M-V": 3.5}, {"member": "2", "note": "[La's share of the crystal] + 2 CF₃COOH → LaCl(CF₃COO)₂ + 2 HCl.", "r²SCAN+rVV10": 3.07, "HSE06-D3(BJ)": 3.3, "rev-vdW-DF2": 2.74, "RPBE": 1.28, "ωB97M-V": 3.3}, {"member": "3", "note": "[La's share of the crystal] + 3 CF₃COOH → La(CF₃COO)₃ + 3 HCl.", "r²SCAN+rVV10": 2.97, "HSE06-D3(BJ)": 3.26, "rev-vdW-DF2": 2.64, "RPBE": 1.3, "ωB97M-V": 3.18}], "agreement": {"margin": 0.03, "all methods but RPBE": {"on_each_member's_sign": {"agree": 3, "disagree": 0}, "on_each_pair's_order": {"agree": 3, "disagree": 0}}, "all methods": {"on_each_member's_sign": {"agree": 3, "disagree": 0}, "on_each_pair's_order": {"agree": 2, "disagree": 0, "too_close_to_tell": 1}}, "HSE06-D3(BJ) against r²SCAN+rVV10": {"on_each_member's_sign": {"agree": 3, "disagree": 0}, "on_each_pair's_order": {"agree": 3, "disagree": 0}, "mean_difference": 0.237, "mean_absolute_difference_as_percent_of_the_mean_size": 7.7, "mean_absolute_difference_in_changes_between_members_as_percent_of_their_mean_size": 37.0}, "rev-vdW-DF2 against r²SCAN+rVV10": {"on_each_member's_sign": {"agree": 3, "disagree": 0}, "on_each_pair's_order": {"agree": 3, "disagree": 0}, "mean_difference": -0.327, "mean_absolute_difference_as_percent_of_the_mean_size": 10.6, "mean_absolute_difference_in_changes_between_members_as_percent_of_their_mean_size": 3.7}, "ωB97M-V against r²SCAN+rVV10": {"on_each_member's_sign": {"agree": 3, "disagree": 0}, "on_each_pair's_order": {"agree": 3, "disagree": 0}, "mean_difference": 0.233, "mean_absolute_difference_as_percent_of_the_mean_size": 7.5, "mean_absolute_difference_in_changes_between_members_as_percent_of_their_mean_size": 18.5}, "RPBE against r²SCAN+rVV10": {"on_each_member's_sign": {"agree": 3, "disagree": 0}, "on_each_pair's_order": {"agree": 2, "disagree": 0, "too_close_to_tell": 1}, "mean_difference": -1.79, "mean_absolute_difference_as_percent_of_the_mean_size": 57.8, "mean_absolute_difference_in_changes_between_members_as_percent_of_their_mean_size": 85.2}}}]}